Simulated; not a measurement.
{"formula": "CsBe2AcF8", "space_group": "R-3", "property": "refractive index and optical absorption", "method": {"name": "r²SCAN by independent particles, moved to HSE06's gap, without excitons, local fields, phonons or spin–orbit coupling", "program": "dft", "known_error": "In our tests on 54 crystals with direct gaps over 1.2 eV, it missed the refractive index measured below the gap by 3% on average, while Abbe numbers were about a quarter too high, and absorption near the edge was often only half the measured."}, "notes": ["The onsets rest on HSE06's gap, which is too narrow in such halides, and leave out excitons, which lower a real edge and so take back part of that error. In our tests on five, that gap lay from 1.5 eV under the measured edge of absorption to 0.3 above it.", "The remaining notes are on the crystal's structure and ground state.", "The gap of a halide in r²SCAN is typically 25 to 35% too narrow, by our tests."], "caution": "Some of these results are doubtful; see the notes after them.", "structure": {"cell": {"a": 5.167, "c": 26.014}, "sites": [["Cs", "3a", 0, 0, 0], ["Be", "6c", 0, 0, 0.2454], ["Ac", "3b", 0, 0, 0.5], ["F", "6c", 0, 0, 0.3023], ["F", "18f", 0.0309, 0.2942, 0.7786]], "relaxed_in": "r²SCAN", "starting_structure": "a calculated one from the Alexandria database"}, "values": {"refractive_index_at_long_wavelengths": 1.43, "electronic_permittivity": 2.04, "refractive_index_at_589_nm": 1.43, "birefringence_at_long_wavelengths": 0.001, "birefringence_at_589_nm": 0.001, "abbe_number": 110, "onset_of_direct_absorption_at_1_per_μm_eV": 9.12, "onset_above_band_gap_eV": 0.51, "onset_of_direct_absorption_at_10_per_μm_eV": 10.1, "direct_absorption_at_589_nm_per_μm": 0, "efficiency_of_an_ideal_solar_cell_0.5_μm_thick_by_direct_absorption_percent": 0.0}, "ground_state": {"method": "r²SCAN", "program": "dft", "energy_above_hull_meV_per_atom": 74, "magnetic_order": "none"}, "notes_on_the_results": {"notes": ["Every transition is moved up by 1.31 eV, which makes the least direct gap 8.62 eV, as in HSE06. That is also its band gap.", "The transition across r²SCAN's least direct gap, at Γ, is weak: its Kane energy 2|p|²/m is 0.69 eV, as a mean over polarisations (1.0 across c and 0.00 along c). That is summed over the 2 transitions within about 0.03 eV of the lowest. The first transition at that point whose mean Kane energy is 1 eV or more lies 1.10 eV higher.", "Direct absorption that is under 1 per μm, but can still matter in a thick piece, begins at the least direct gap of 8.62 eV.", "Some polarisation reaches 1 per μm at 8.80 eV, and at 9.69 eV all of them do, a spread of 0.89 eV. By axis, it is first reached at 8.80 eV across c and 9.69 eV along c. In between, the strongest absorption falls back to 1.4 per μm, at 9.60 eV.", "Up to 16 eV, the mean ε₂, smoothed by 0.1 eV, has peaks of 2.2 at 12.7 eV, 2.1 at 13.6 eV and 2.0 at 14.7 eV.", "Spin–orbit coupling, which is left out, narrows the least direct gap by 0.08 eV, and may move the onsets by as much."]}, "run_times": {"this_property": ["HSE06 single point (12 atoms, 32 k-points): 21 s on 16 vCPUs (Intel Xeon).", "r²SCAN single point with independent-particle optics, 2 runs (12 atoms, 98 k-points): 28 s (1 k-point for the optics, 43 empty bands) and 4.5 min (59 empty bands, k·p interpolation between the k-points) on 4 vCPUs (Intel Xeon).", "Together these used 25 vCPU-minutes."]}}